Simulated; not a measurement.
{"formula": "Hg2SnSiP4", "space_group": "I-4", "property": "piezoelectric response", "method": {"name": "r²SCAN, from the Berry phases and stresses of strained cells, the Born charges and the vibrations at Γ, at 0 K", "program": "dft", "known_error": "In our tests of r²SCAN on three crystals like wurtzite, d₃₃ was 2 to 20% from the measured one, and a soft crystal's coefficients, or those whose electrons' and atoms' parts largely cancel, can be much further off."}, "notes": ["The coefficients are the independent ones of one domain, in Voigt's notation, with x along a and y in the plane of a and b. e is for a held strain, and d for a free crystal.", "The values leave out spin–orbit coupling."], "caution": "Some of these results are doubtful; see the notes after them.", "values": {"largest_longitudinal_e_C_per_m2": 0.13, "largest_longitudinal_d_pC_per_N": 1.3, "largest_shear_d_pC_per_N": 5.1, "size_of_hydrostatic_d_pC_per_N": 0.0, "largest_longitudinal_g_mV_m_per_N": 8.2, "largest_thickness_coupling_k2_percent": 0.1, "largest_shear_thickness_coupling_k2_percent": 0.8, "largest_clamped_film_e31f_C_per_m2": 0.29, "largest_harvesting_figure_GPa": 0.5, "e_C_per_m2": {"e14": 0.25, "e15": -0.07, "e31": -0.03, "e36": -0.2}, "d_pC_per_N": {"d14": 4.9, "d15": -1.4, "d31": -0.6, "d36": -4.2}, "elastic_constants_GPa": {"C11": 108, "C12": 54.9, "C13": 59.5, "C33": 103, "C44": 50.1, "C66": 48.8, "C16": 0.9}}, "structure": {"cell": {"a": 5.782, "c": 11.119}, "sites": [["Hg", "2a", 0, 0, 0], ["Hg", "2c", 0, 0.5, 0.25], ["Sn", "2b", 0, 0, 0.5], ["Si", "2d", 0, 0.5, 0.75], ["P", "8g", 0.225, 0.2711, 0.6338]], "relaxed_in": "r²SCAN", "starting_structure": "a calculated one from the Open Quantum Materials Database"}, "ground_state": {"method": "r²SCAN", "program": "dft", "energy_above_hull_meV_per_atom": 16, "magnetic_order": "none"}, "notes_on_the_results": {"notes": ["The longitudinal e is largest in size along (x, y, z) = (0.40, 0.71, 0.58), at +0.13 C/m². Of that, −0.84 comes from the electrons with the atoms held, and +0.97 from the atoms' shifts.", "A plate's most nearly longitudinal thickness vibration has a coupling k² of up to 0.1%, with the plate's normal along (x, y, z) = (0.39, 0.76, 0.51). Along it, the static permittivity with the cell held is 18.2, and the stiffness against stretching is 135 GPa. A shear thickness vibration's k² is up to 0.8%, with the normal along (x, y, z) = (0.61, 0.80, 0.00). Its motion is along (x, y, z) = (0.00, 0.00, 1.00), with an e of 0.25 C/m² in size and a stiffness at zero field of 50.1 GPa. The static permittivity along that normal is 18.4.", "In a film that its substrate holds in the plane, the transverse coefficient e₃₁,f, which is the charge on its faces for a stretch in the plane, is up to 0.29 C/m² in size, with the film's normal along (x, y, z) = (0.21, 0.66, 0.72). With that normal, e₃₁,f is −0.29 C/m² for a stretch along (x, y, z) = (0.66, 0.45, −0.60), against +0.11 for one across that. Of the −0.29, +0.22 comes from the electrons with the atoms held, and −0.51 from the atoms' shifts. The harvesting figure e₃₁,f²/ε is up to 0.5 GPa, with the normal along (x, y, z) = (0.21, 0.65, 0.73), where the film's relative permittivity is 17.9.", "In size, the largest longitudinal d is 1.3 pC/N, along (x, y, z) = (0.38, 0.72, 0.58). The largest voltage coefficient g of a plate with electrodes on its faces, which is d over the free crystal's permittivity, both along its normal, is 8.2 mV m/N, along (x, y, z) = (0.38, 0.72, 0.58). The largest shear coefficient of any cut is 5.1 pC/N in size, with the field along (x, y, z) = (0.61, 0.80, 0.00), and the shear in a plane that contains the field. The crystal isn't polar, so an equal pressure on all sides gives no polarisation.", "The electrons' and the atoms' parts largely cancel, so e and the figures that follow from it are rough.", "The remaining notes are on the crystal's structure and ground state.", "Without spin–orbit coupling, a narrow gap in r²SCAN of a compound of Sb, Te, Hg or Tl can be too wide as well as too narrow."]}, "run_times": {"this_property": ["r²SCAN DFPT Γ-point phonons, permittivity and Born charges with their ground state (8 atoms, 200 k-points, further k-points of its own for the field's response): 6.2 min on 4 vCPUs (Intel Xeon 6975P-C).", "r²SCAN single point with Berry-phase polarisation, 4 runs (8 atoms, 8×8×8 k-mesh): 58 s to 2.7 min each on 4 vCPUs (Intel Xeon), summing to 7.2 min.", "r²SCAN single point with Berry-phase polarisation (8 atoms, 8×8×8 k-mesh): 26 s on 16 vCPUs (AMD EPYC).", "Together these used 60 vCPU-minutes."]}}